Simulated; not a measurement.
{"formula": "Hf2ON2", "space_group": "P1", "property": "Bader charges", "method": {"name": "r²SCAN, with Bader's analysis of the density", "program": "our DFT code", "known_error": "In our tests on over 100 crystals, our DFT code's and VASP's mean charges of an element differed by 0.01 e in the median, and by about 0.3 e at most, in perchlorates, where our DFT code's match a calculation with all the electrons."}, "notes": ["Sites are numbered by element in the order of the structure's list, and are given only where an element's atoms differ by 0.05 e or more.", "A Bader charge is not an oxidation state: in a salt it's usually smaller, and in an alloy it also counts how the atoms share the space.", "Our own script averages the atoms' charges, and gives any maximum of the density on a bond between two like atoms of a non-metal or metalloid to those atoms.", "The values leave out spin–orbit coupling.", "The remaining notes are on the crystal's structure and ground state.", "The gap in r²SCAN is typically 20 to 30% too narrow, by our tests."], "structure": {"cell": {"a": 8.687, "b": 8.694, "c": 8.712, "alpha": 109.42, "beta": 109.42, "gamma": 109.42}, "sites": [["Hf", "1a", 0, 0, 0], ["Hf", "1a", 0.004, 0.5007, 0.4923], ["Hf", "1a", 0.0421, 0.7842, 0.3203], ["Hf", "1a", 0.2206, 0.749, 0.043], ["Hf", "1a", 0.2471, 0.0381, 0.7791], ["Hf", "1a", 0.2557, 0.5307, 0.2738], ["Hf", "1a", 0.2832, 0.314, 0.5338], ["Hf", "1a", 0.4686, 0.2917, 0.249], ["Hf", "1a", 0.5013, 0.0687, 0.569], ["Hf", "1a", 0.509, 0.5634, 0.0704], ["Hf", "1a", 0.5479, 0.7825, 0.819], ["Hf", "1a", 0.7268, 0.2555, 0.0317], ["Hf", "1a", 0.7566, 0.5425, 0.7957], ["Hf", "1a", 0.7684, 0.0332, 0.2854], ["Hf", "1a", 0.7946, 0.8158, 0.5346], ["Hf", "1a", 0.9748, 0.2852, 0.7534], ["O", "1a", 0.2705, 0.9966, 0.0204], ["O", "1a", 0.2893, 0.5876, 0.5603], ["O", "1a", 0.4773, 0.9791, 0.7639], ["O", "1a", 0.483, 0.8156, 0.0492], ["O", "1a", 0.5353, 0.2933, 0.5094], ["O", "1a", 0.7085, 0.023, 0.507], ["O", "1a", 0.72, 0.2742, 0.3057], ["O", "1a", 0.9921, 0.5466, 0.7486], ["N", "1a", 0.0197, 0.7613, 0.5635], ["N", "1a", 0.0268, 0.2648, 0.5222], ["N", "1a", 0.0289, 0.0813, 0.7962], ["N", "1a", 0.2137, 0.2598, 0.254], ["N", "1a", 0.2224, 0.4932, 0.0099], ["N", "1a", 0.2514, 0.0724, 0.5505], ["N", "1a", 0.3091, 0.8095, 0.3202], ["N", "1a", 0.4968, 0.3026, 0.0136], ["N", "1a", 0.5139, 0.5239, 0.8157], ["N", "1a", 0.5292, 0.5662, 0.3316], ["N", "1a", 0.7394, 0.7586, 0.7362], ["N", "1a", 0.764, 0.3015, 0.8239], ["N", "1a", 0.7902, 0.7992, 0.2721], ["N", "1a", 0.7951, 0.0449, 0.0561], ["N", "1a", 0.9824, 0.4974, 0.2418], ["N", "1a", 0.9846, 0.771, 0.0541]], "relaxed_in": "r²SCAN", "starting_structure": "a calculated one from the Materials Project"}, "values": {"mean_charges_e": {"Hf": 2.51, "O": -1.42, "N": -1.8}, "charges_of_unlike_sites_e": {"Hf1": 2.48, "Hf2": 2.56, "Hf3": 2.46, "Hf4": 2.54, "Hf5": 2.52, "Hf6": 2.49, "Hf7": 2.49, "Hf8": 2.53, "Hf9": 2.56, "Hf10": 2.48, "Hf11": 2.53, "Hf12": 2.48, "Hf13": 2.52, "Hf14": 2.55, "Hf15": 2.49, "Hf16": 2.51}, "mean_basin_volumes_Å3": {"Hf": 10.7, "O": 13.2, "N": 14.4}}, "ground_state": {"method": "r²SCAN", "program": "our DFT code", "energy_above_hull_meV_per_atom": 0, "magnetic_order": "none"}, "run_times": {"this_property": ["Our DFT code, r²SCAN single point with Bader charges (40 atoms, 96 k-points): 90 s on 16 vCPUs (AMD EPYC)."]}}